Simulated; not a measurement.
{"formula": "La3Cu4Ge2", "space_group": "C2/m", "property": "Bader charges", "method": {"name": "r²SCAN, with Bader's analysis of the density", "program": "our DFT code", "known_error": "In our tests on over 100 crystals, our DFT code's and VASP's mean charges of an element differed by 0.01 e in the median, and by about 0.3 e at most, in perchlorates, where our DFT code's match a calculation with all the electrons."}, "notes": ["Sites are numbered by element in the order of the structure's list, and are given only where an element's atoms differ by 0.05 e or more.", "A Bader charge is not an oxidation state: in a salt it's usually smaller, and in an alloy it also counts how the atoms share the space.", "Our own script averages the atoms' charges, and gives any maximum of the density on a bond between two like atoms of a non-metal or metalloid to those atoms.", "Electrons between the atoms, as in an electride, count as an atom's unless the density has a maximum there."], "structure": {"cell": {"a": 11.008, "b": 4.283, "c": 8.609, "beta": 105.96}, "sites": [["La", "2a", 0, 0, 0], ["La", "4i", 0.3354, 0, 0.3351], ["Cu", "4i", 0.0558, 0, 0.3905], ["Cu", "4i", 0.2804, 0, 0.944], ["Ge", "4i", 0.3908, 0, 0.7223]], "relaxed_in": "r²SCAN", "starting_structure": "a calculated one from the Alexandria database"}, "values": {"mean_charges_e": {"La": 1.53, "Cu": -0.56, "Ge": -1.17}, "charges_of_unlike_sites_e": {"Cu1": -0.53, "Cu2": -0.59}, "mean_basin_volumes_Å3": {"La": 22.5, "Cu": 19.1, "Ge": 25.5}}, "ground_state": {"method": "r²SCAN", "program": "our DFT code", "energy_above_hull_meV_per_atom": 37, "magnetic_order": "none"}, "run_times": {"this_property": ["Our DFT code, r²SCAN single point with Bader charges (9 atoms, 480 k-points): 19 s on 16 vCPUs (AMD EPYC)."]}}